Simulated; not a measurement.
{"formula": "LaIrCd", "space_group": "Cmcm", "property": "relaxed structure and formation energy", "method": {"name": "r²SCAN", "program": "our DFT code", "known_error": "On alloys and other crystals with few anions or none in our tests, it missed measured formation enthalpies by 0.05 eV per atom and volumes by 1.5% on average. Its competing phases and elements may have used any of our builds. Put on one zero, their energies agreed within 0.13 meV per atom in nine of ten, but about one magnetic run in fifty ended in another state."}, "notes": ["A learned potential took the relaxation's first steps, and DFT finished it. No distortion of lower symmetry was looked for, except any that an order of spins or orbitals brings, so the crystal may be unstable against one.", "The values with spin–orbit coupling rest on a further run, with no atom moved. All the others leave it out. In our tests on six compounds, our DFT code and VASP differed by 0.01 eV per atom on average in the coupling's effect on the formation energy.", "The hull is built from a list of measured and predicted phases of these elements, in the same method. Most of those were relaxed by a learned potential and then loosely by DFT, which in a few left the potential's cell as it was.", "In our tests the cohesive energies of 22 transition metals missed by 0.4 eV per atom on average, and a compound carries its elements' errors in proportion.", "The states at the Fermi level are averaged over about 0.1 eV.", "The formation energy is relative to double hcp La, fcc Ir and hcp Cd."], "values": {"formation_energy_eV_per_atom": -0.587, "energy_above_hull_meV_per_atom": 21, "cohesive_energy_eV_per_atom": 4.63, "band_gap_eV": 0.0, "states_at_fermi_level_per_eV_per_atom": 0.48, "unenhanced_sommerfeld_coefficient_mJ_per_K2_per_mol_of_atoms": 1.13, "density_g_per_cm3": 10.19, "volume_Å3_per_atom": 24.09, "magnetic_order": "none", "formation_energy_with_spin_orbit_eV_per_atom": -0.571, "band_gap_with_spin_orbit_eV": 0.0, "states_at_fermi_level_with_spin_orbit_per_eV_per_atom": 0.49, "dimensions_of_bonding": 3, "is_polar": false, "nearest_neighbours_Å": {"Ir–Ir": 2.71, "Ir–Cd": 2.8, "La–Ir": 2.96}, "neighbours": {"La": "6 Ir (4 at 2.96 and 2 at 3.27 Å), 5 Cd (1 at 3.46 and 4 at 3.50 Å) and 6 La (2 at 3.92, 2 at 4.03 and 2 at 4.06 Å)", "Ir": "2 Ir at 2.71 Å, 1 Cd at 2.80 Å and 6 La (4 at 2.96 and 2 at 3.27 Å)", "Cd": "1 Ir at 2.80 Å, 4 Cd at 3.20 Å and 5 La (1 at 3.46 and 4 at 3.50 Å)"}, "lowest_mixture_of_other_formulas": [{"formula": "La13Cd58", "space_group": "P6_3/mmc", "share_of_atoms": 0.408, "formation_energy_eV_per_atom": -0.337, "structure_is_from": "the Materials Project"}, {"formula": "LaIr", "space_group": "P6_3/mmc", "share_of_atoms": 0.368, "formation_energy_eV_per_atom": -0.8, "structure_is_from": "Alexandria"}, {"formula": "LaIr2", "space_group": "Fd-3m", "share_of_atoms": 0.224, "formation_energy_eV_per_atom": -0.781, "structure_is_from": "the Materials Project"}], "energy_above_that_mixture_meV_per_atom": 20}, "structure": {"cell": {"a": 4.035, "b": 17.666, "c": 4.056}, "sites": [["La", "4c", 0, 0.095, 0.25], ["Ir", "4c", 0, 0.4491, 0.25], ["Cd", "4c", 0, 0.2907, 0.25]], "relaxed_in": "r²SCAN", "before_relaxation": {"source": "a calculated one from the Alexandria database", "space_group": "Cmcm", "cell": {"a": 4.05, "b": 17.709, "c": 4.098}, "sites": [["La", "4c", 0, 0.0952, 0.25], ["Ir", "4c", 0, 0.4506, 0.25], ["Cd", "4c", 0, 0.2907, 0.25]]}}, "notes_on_the_results": {"notes": ["The crystal lies 21 meV per atom above another structure of this formula, one built by analogy with a form of CeIrGa, in space group Pnma. That structure has a formation energy of −0.608 eV per atom and 22.8 Å³ per atom, and is listed with 12 atoms in its primitive cell. On its own mesh of k-points, that structure's gap is zero in r²SCAN.", "The relaxed crystal is itself among the listed phases, one from Alexandria.", "No lower state came from starting with parallel spins."]}, "run_times": {"relaxation_and_ground_state": ["The learned potential PET-MAD, first guess at the structure, which DFT may not use (6 atoms): 9 s on 4 vCPUs (AMD EPYC).", "Our DFT code, r²SCAN single point, 5 runs (6 atoms): from 12 s (280 k-points, light settings) to 28 s (576 k-points) on 4 vCPUs (Intel Xeon), summing to 1.8 min.", "Our DFT code, r²SCAN relaxation, 2 runs (6 atoms): 15 s (576 k-points, 5 steps) and 23 s (320 k-points, 7 steps) on 16 vCPUs (Intel Xeon).", "Our DFT code, r²SCAN single point with band energies (6 atoms, 320 k-points, bands at 254 k-points): 17 s on 16 vCPUs (Intel Xeon).", "Our DFT code, r²SCAN single point with density of states (6 atoms, 189 k-points, 1,512-point k-mesh for the density of states): 19 s on 4 vCPUs (Intel Xeon).", "Our DFT code, r²SCAN+SOC single point with density of states (6 atoms, 189 k-points, 1,512-point k-mesh for the density of states): 30 s on 16 vCPUs (Intel Xeon).", "Together these used 32 vCPU-minutes."]}}